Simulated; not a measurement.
{"formula": "Li2CuBr4", "space_group": "C2/m", "property": "electric field gradients and quadrupole couplings", "method": {"name": "r²SCAN+U (U = 3 eV on Cu)", "program": "dft", "known_error": "In our tests on 74 crystals, none a known magnet or with a U, 83 quadrupole couplings lay typically 10% from the measured ones, but small ones can be far off, and in four salts with nearly degenerate d orbitals Fe's Mössbauer splittings were mostly 1.6 to 3 times too large."}, "notes": ["The gradients are for atoms at rest. Vzz is the tensor's principal value of largest size. A coupling is the size of eQVzz/h, for the isotope's tabulated quadrupole moment Q (Stone, IAEA, INDC(NDS)-0833, 2021). A site's number counts its element's sites in the structure's order.", "The gradients are those of the magnetic state, whose order, uneven filling of the orbitals or slight distortion can give a site a gradient or an asymmetry that the structure's symmetry forbids. Where it makes a site's atoms differ, the largest is given. An NQR line leaves out the hyperfine field of that order, which would split it.", "The remaining notes are on the crystal's structure and ground state.", "In our tests on five chlorides and bromides, the gap in r²SCAN with a U was up to 1.5 eV too narrow.", "r²SCAN+U can choose the wrong magnetic order, or give one to a crystal that really has none."], "caution": "Some of these results are doubtful; see the notes after them.", "values": {"sites": {"Li": {"Vzz_1e21_V_per_m2": 0.055, "asymmetry": 0.84, "isotope": "7Li", "quadrupole_coupling_size_MHz": 0.053, "highest_NQR_line_MHz": 0.029}, "Cu": {"Vzz_1e21_V_per_m2": -12.2, "asymmetry": 0.05, "Vzz_axis": "at 90° to its shortest bond (to Br)", "isotope": "63Cu", "quadrupole_coupling_size_MHz": 64.6, "highest_NQR_line_MHz": 32.3}, "Br1": {"Vzz_1e21_V_per_m2": 18.4, "asymmetry": 0.03, "isotope": "79Br", "quadrupole_coupling_size_MHz": 137, "highest_NQR_line_MHz": 68.7}, "Br2": {"Vzz_1e21_V_per_m2": 22.8, "asymmetry": 0.28, "isotope": "79Br", "quadrupole_coupling_size_MHz": 170, "highest_NQR_line_MHz": 86.0}}}, "structure": {"cell": {"a": 7.833, "b": 10.559, "c": 3.923, "beta": 93.71}, "sites": [["Li", "4e", 0.25, 0.25, 0], ["Cu", "2c", 0, 0, 0.5], ["Br", "4h", 0, 0.235, 0.5], ["Br", "4i", 0.2402, 0, 0.9328]], "relaxed_in": "r²SCAN+U (U = 3 eV on Cu)", "starting_structure": "a calculated one, made by putting other elements into a structure from the Materials Project or the Crystallography Open Database and relaxing it with the learned potential PET-OMat"}, "ground_state": {"method": "r²SCAN+U", "program": "dft", "energy_above_hull_meV_per_atom": 21, "magnetic_order": "antiferromagnetic"}, "notes_on_the_results": {"notes": ["By Löwdin's projections, Cu's d orbitals hold 9.53 electrons, and dxy + dx²−y² − (dxz + dyz)/2 − dz² is −0.44, with z along the axis of Vzz. These counts move charge from anions to cations, so they compare only between sites with like neighbours, and to about 0.03 electron. A positive imbalance makes Vzz more positive, but uneven p orbitals, which aren't counted, often outweigh it.", "Where the asymmetry is near 1, Vzz's sign and axis say little.", "The remaining notes are on the crystal's structure and ground state.", "The electrons with a U may settle in several states, and this is the lowest that a search found in this cell."]}, "run_times": {"this_property": ["r²SCAN+U single point with electric field gradients (14 atoms, 128 k-points, spin-polarised): 9 s on 16 vCPUs (AMD EPYC).", "r²SCAN+U single point (14 atoms, 128 k-points, spin-polarised): 31 s on 16 vCPUs (Intel Xeon).", "Together these used 11 vCPU-minutes."]}}